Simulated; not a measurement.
{"formula": "Mg3PdZn2", "space_group": "P4/mmm", "property": "orbital make-up of the electronic states", "method": {"name": "r²SCAN, with Löwdin's projections of the states", "program": "our DFT code", "known_error": "In our tests on 61 crystals, our DFT code and VASP agreed within 0.05 eV on a centre and 1 point on a share nine times in ten, but another choice of orbitals often changes a share by 10 to 60% of itself, and typically moves a centre by 0.1 eV, or by 0.3 for an early metal's d and 0.7 for a metal's p."}, "notes": ["Our DFT code projects the states on free atoms' orbitals, made orthogonal by Löwdin's method, and our own script averages over energy, so counts and shares are approximate.", "A shell's centre is the mean energy of the middle 80% of its filled states, over all its element's atoms, and its marks are the means around their 10% and 90% points. Its count includes its share of the bonds, so a formally empty shell has one too.", "In our tests against measurement (in arXiv:1505.05245 and arXiv:2007.11150), r²SCAN put the d states of Zn and Cd 1.6 to 3.2 eV too high.", "Energies are from the Fermi level, and states are counted down to −12 eV, or −17 for Zn 3d. A shell may have gaps between its marks, so its centre is a mean and needn't be a level. Weight in a distant band can pull a mark far out, and the centre too.", "Densities of states are of both spins, and are converged to about 5%, except beside narrow peaks and in dips. Those at the Fermi level are averaged over about 0.1 eV, so beside a steep edge they take in its tail."], "caution": "Some of these results are doubtful; see the notes after them.", "structure": {"cell": {"a": 3.238, "c": 9.571}, "sites": [["Mg", "1a", 0, 0, 0], ["Mg", "2g", 0, 0, 0.3442], ["Pd", "1d", 0.5, 0.5, 0.5], ["Zn", "2h", 0.5, 0.5, 0.1757]], "relaxed_in": "r²SCAN", "starting_structure": "a calculated one from the Alexandria database"}, "values": {"filled_shells": {"Pd 4d": {"electrons_per_atom": 9.7, "centre_eV": -3.34, "lower_mark_eV": -4.4, "upper_mark_eV": -2.3}, "Zn 3d": {"electrons_per_atom": 10.0, "centre_eV": -7.69, "lower_mark_eV": -7.9, "upper_mark_eV": -7.5}}, "states_at_the_fermi_level_per_eV_per_atom": 0.26, "mean_states_per_eV_per_atom_in_ranges_from_the_fermi_level": {"−1.5 to 0 eV": 0.31, "−0.3 to 0 eV": 0.27, "0 to 0.3 eV": 0.28, "0 to 1.5 eV": 0.28}, "shares_at_the_fermi_level_percent": {"Pd 4d": 7, "the rest": 92}, "states_at_the_fermi_level_per_eV_per_atom_of_its_element": {"Pd 4d": 0.11, "Zn 3d": 0.004}}, "ground_state": {"method": "r²SCAN", "program": "our DFT code", "energy_above_hull_meV_per_atom": 54, "magnetic_order": "none"}, "notes_on_the_results": {"notes": ["Within 1.5 eV of the Fermi level the density of states, per eV and atom and averaged over about 0.1 eV, is highest (0.36) at the lower end of that range. Within 1.5 eV of the Fermi level it is lowest (0.25) at +0.70 eV.", "The rest of the states lies in shells that aren't named, such as most elements' outer s, or in no orbital, as between the atoms. At the Fermi level it is so large that the named shells are a poor description. Most metals' empty p shells aren't projected on, so their neighbours' counts and shares take in part of that weight."]}, "run_times": {"this_property": ["Our DFT code, r²SCAN single point with density of states (6 atoms, 484 k-points, 2,800-point k-mesh for the density of states): 25 s on 4 vCPUs (AMD EPYC)."]}}